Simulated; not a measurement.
{"formula": "Nb12PtZn3", "space_group": "Pmmm", "property": "electric field gradients and quadrupole couplings", "method": {"name": "r²SCAN", "program": "dft", "known_error": "These runs use's own PAW data, which differ from the ground state's."}, "notes": ["The gradients are for atoms at rest. Vzz is the tensor's principal value of largest size. A coupling is the size of eQVzz/h, for the isotope's tabulated quadrupole moment Q (Stone, IAEA, INDC(NDS)-0833, 2021). A site's number counts its element's sites in the structure's order.", "Spin–orbit coupling is left out, which can move the gradients at and beside Pt. In our tests it moved some heavy elements' by next to nothing, and Bi's in Bi₂Se₃ by over half.", "We haven't compared a gradient at Pt with measurement, so the known error doesn't cover it."], "caution": "Some of these results are doubtful; see the notes after them.", "structure": {"cell": {"a": 5.153, "b": 5.145, "c": 10.33}, "sites": [["Nb", "2m", 0, 0.2507, 0], ["Nb", "2n", 0, 0.251, 0.5], ["Nb", "2s", 0.5, 0, 0.1211], ["Nb", "2s", 0.5, 0, 0.3723], ["Nb", "4x", 0.2523, 0.5, 0.2515], ["Pt", "1f", 0.5, 0.5, 0], ["Zn", "1h", 0.5, 0.5, 0.5], ["Zn", "2q", 0, 0, 0.2501]], "relaxed_in": "r²SCAN", "starting_structure": "a calculated one from the Alexandria database"}, "values": {"sites": {"Nb1": {"Vzz_1e21_V_per_m2": 8.52, "asymmetry": 0.71, "isotope": "93Nb", "quadrupole_coupling_size_MHz": 65.9, "highest_NQR_line_MHz": 10.5}, "Nb2": {"Vzz_1e21_V_per_m2": 15.1, "asymmetry": 0.06, "isotope": "93Nb", "quadrupole_coupling_size_MHz": 117, "highest_NQR_line_MHz": 19.5}, "Nb3": {"Vzz_1e21_V_per_m2": 11.4, "asymmetry": 0.38, "isotope": "93Nb", "quadrupole_coupling_size_MHz": 88.3, "highest_NQR_line_MHz": 14.6}, "Nb4": {"Vzz_1e21_V_per_m2": 9.95, "asymmetry": 0.23, "isotope": "93Nb", "quadrupole_coupling_size_MHz": 77.0, "highest_NQR_line_MHz": 12.8}, "Nb5": {"Vzz_1e21_V_per_m2": 11.9, "asymmetry": 0.2, "isotope": "93Nb", "quadrupole_coupling_size_MHz": 92.0, "highest_NQR_line_MHz": 15.3}, "Pt": {"Vzz_1e21_V_per_m2": 2.4, "asymmetry": 0.66, "Vzz_axis": "along a"}, "Zn1": {"Vzz_1e21_V_per_m2": -0.23, "asymmetry": 0.39, "isotope": "67Zn", "quadrupole_coupling_size_MHz": 0.675, "highest_NQR_line_MHz": 0.197}, "Zn2": {"Vzz_1e21_V_per_m2": -0.1, "asymmetry": 0.73, "isotope": "67Zn", "quadrupole_coupling_size_MHz": 0.297, "highest_NQR_line_MHz": 0.082}}}, "ground_state": {"method": "r²SCAN", "program": "dft", "energy_above_hull_meV_per_atom": 50, "magnetic_order": "none"}, "notes_on_the_results": {"notes": ["At Pt, a coarser mesh of k-points changes the gradient by 5%.", "By Löwdin's projections in the DFT code, Pt's d orbitals hold 8.73 electrons, and dxy + dx²−y² − (dxz + dyz)/2 − dz² is +0.01, with z along the axis of Vzz. These counts move charge from anions to cations, so they compare only between sites with like neighbours, and to about 0.03 electron. A positive imbalance makes Vzz more positive, but uneven p orbitals, which aren't counted, often outweigh it.", "The gradient at Pt is what is left of large parts that cancel.", "At Nb1, Nb2, Nb3, Nb4, Nb5, Zn1 and Zn2, a coarser mesh of k-points may change the gradient by up to a quarter, or by 0.04 × 10²¹ V/m² where it is small."]}, "run_times": {"this_property": ["r²SCAN single point with electric field gradients (16 atoms, 648 k-points): 2.3 min on 4 vCPUs (Intel Xeon).", "r²SCAN single point with electric field gradients on a coarser k-mesh as a check (16 atoms, 320 k-points): 2.2 min on 4 vCPUs (Intel Xeon).", "r²SCAN single point (16 atoms, 320 k-points): 13 s on 16 vCPUs (AMD EPYC).", "Together these used 21 vCPU-minutes."]}}